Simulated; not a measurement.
{"formula": "NdNbO4", "space_group": "C2/c", "property": "effective masses", "method": {"name": "r²SCAN without spin–orbit coupling or phonons, as the bare bands' conductivity masses, averaged over each edge's carriers at 300 K", "program": "Our DFT code and BoltzTraP2 26.3.1", "known_error": "We have no test with 4f electrons in the core, and in our tests against HSE06 with spin–orbit coupling, r²SCAN's mean masses were 8% off for the electrons of 12 semiconductors and 13% off for the holes of nine, which were mostly too light."}, "notes": ["A carrier's mass is the harmonic mean over directions.", "The distance to the next band is the least at one k-point, among the states within 0.1 eV of the edge.", "Real 4f levels, which are left out, can lie within the gap, and then take the place of a band edge.", "Coordinates of k are in the reciprocal axes of the conventional cell.", "The remaining notes are on the crystal's structure and ground state.", "Nd is calculated as trivalent, with its 4f electrons held in the core, so their moment and levels are left out. Its PAW file is pslibrary's, regenerated with an added f projector that was set by agreement with VASP.", "The gap in r²SCAN is usually too narrow, but the 4f levels that are left out, above all Pr's and Tb's, can really lie inside a wide gap, and make the real one narrower still."], "structure": {"cell": {"a": 7.303, "b": 11.363, "c": 5.197, "beta": 131.76}, "sites": [["Nd", "4e", 0, 0.1284, 0.25], ["Nb", "4e", 0, 0.608, 0.25], ["O", "8f", 0.1527, 0.2928, 0.6598], ["O", "8f", 0.2421, 0.4665, 0.1852]], "relaxed_in": "r²SCAN", "starting_structure": "a measured one from the Crystallography Open Database"}, "values": {"electron_mass_mₑ": 1.4, "electron_masses_by_direction_mₑ": {"at 20° from the normal to the ab plane": 0.89, "along b": 1.9, "at 20° from a": 2.0}, "electron_density_of_states_mass_mₑ": 1.7, "effective_density_of_conduction_states_at_300_K_per_cm3": 5.5e+19, "conduction_bottom_at": "zone-boundary point k = (0, 1, 0)", "distance_to_the_next_conduction_band_eV": 0.1, "hole_mass_mₑ": 2.2, "hole_masses_by_direction_mₑ": {"at 2° from the normal to the ab plane": 1.4, "at 2° from a": 2.0, "along b": 8.0}, "hole_density_of_states_mass_mₑ": 2.9, "effective_density_of_valence_states_at_300_K_per_cm3": 1.3e+20, "valence_top_at": "Γ", "distance_to_the_next_valence_band_eV": 0.1}, "ground_state": {"method": "r²SCAN", "program": "our DFT code", "energy_above_hull_meV_per_atom": 0, "magnetic_order_without_4f_moments": "none"}, "run_times": {"this_property": ["Our DFT code, r²SCAN single point with band energies, 5 runs (12 atoms, 60 k-points): from 6 s (bands at 108 k-points) to 13 s (bands at 320 k-points) on 16 vCPUs (AMD EPYC), summing to 44 s.", "BoltzTraP2, band interpolation and Boltzmann transport (12 atoms, 6 bands, 621 irreducible k-points): 12 s on 4 vCPUs (AMD EPYC).", "Together these used 13 vCPU-minutes."]}}